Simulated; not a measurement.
{"title": "C₂H₅* → C₂H₅(g), at a surface Ga atom on GaAs(001)-c(4×4)α", "sort": "desorption of a radical", "process": "epitaxy on GaAs from the vapour, or its doping, pretreatment or contamination", "equation": "C₂H₅* → C₂H₅(g)", "surface": "GaAs(001)-c(4×4)α: blocks of three Ga–As dimers on a whole layer of As. It is clean but for the reacting site. The site is the two atoms of one dimer (Ga and As), of which the first bears C₂H₅ and the second nothing. The step takes place at the first of those two atoms. That dimer is the middle one of its block. In the equation, * marks a group on the surface.", "series": [{"series": "desorption of a radical, as the reaction changes (crystal: GaAs; face: (001)-c(4×4)α; cover of the other sites: none; other atom's group: nothing; at a surface Ga atom)", "what_changes": "the reaction", "here": "C₂H₅* → C₂H₅(g)"}, {"series": "desorption of a radical, as the face changes (reaction: C₂H₅* → C₂H₅(g); crystal: GaAs; cover of the other sites: none; other atom's group: nothing)", "what_changes": "the face", "here": "(001)-c(4×4)α, at a surface Ga atom"}], "method": {"slab": "The slab has 8 atomic layers, and was built at the bulk's r²SCAN+rVV10 lattice constants. Its lowest two layers are held, as is the underside's ending of H on three dangling bonds in four. The top's reconstruction and cover were chosen, and weren't tested against others. For this record DFT relaxed all but the 28 held atoms of the slab's 81 (Ga₂₇As₃₅C₂H₁₇), in a periodic cell of 11.30 by 11.30 Å at 90° (1.28 nm²) that is 27.5 Å high.", "dft": "Plane-wave PAW DFT in our DFT code, with a cutoff of 510 eV (around which the plane waves fade out), a 2×2 mesh of k-points shifted from Γ by 0.5 and 0.5 of a step, Gaussian smearing of 0.02 eV and a dipole correction. Each gas is one molecule in a box, at the same cutoff. Structures were converged on r²SCAN+rVV10's own forces, to 0.03 eV/Å unless a doubt says otherwise, by our optimiser, in which a learned potential only chooses the next point. Each energy is then a single point with a search for lower electronic states, magnetic ones included. The values in HSE06-D3(BJ), rev-vdW-DF2 and RPBE are such single points on r²SCAN+rVV10's structures, and not those methods' own minima or saddles. RPBE has no dispersion term, so can put a state that dispersion binds, as it does a large adsorbed molecule, far too high.", "search": "Where a state's sites or forms were searched, that was done with the potential PET-MAD (PET-MAD-S 1.6, learned from r²SCAN without spin), with D3(BJ) added. DFT relaxed the lowest few, and its lowest is given, passing over any that were seen to have split or swapped atoms. A lower form may exist."}, "known_errors": ["Too few measurements were found to check this sort of step. Against the measured barrier to methyl's desorption from GaAs(001), whose face and coverage needn't be ours, r²SCAN+rVV10 was 0.37 eV too low (19% of its size). On the same structures the error was 0.26 eV (13%) in HSE06-D3(BJ), 0.36 eV (18%) in rev-vdW-DF2, 0.74 eV (38%) in RPBE.", "On our structures, mostly of non-metals, VASP's single points repeated 133 of r²SCAN+rVV10's barriers to 0.008 eV on average (1% of their mean size), and 159 reaction energies to 0.012 eV (1%). A finer k-mesh moved such values by under 0.01 eV on average (under 1%), and by 0.17 eV at most.", "Energies are electronic ones, extrapolated to no smearing, with no zero-point, thermal or entropy terms and no spin–orbit coupling. They hold for this slab and coverage, and the slab's size wasn't varied for this case."], "values": [{"quantity": "desorption energy", "definition": "The energy that it takes to break the Ga–C bond and carry the radical to the gas, with the surface relaxed before and after. No path between the two was calculated.", "eV": {"r²SCAN+rVV10": 1.73, "HSE06-D3(BJ)": 1.68, "rev-vdW-DF2": 1.83, "RPBE": 1.33}, "agreement": "The slab's 3 methods with dispersion agree on the sign, and span 0.15 eV, or 9% of r²SCAN+rVV10's value. RPBE, without dispersion, has the same sign as r²SCAN+rVV10."}], "notes": ["HSE06-D3(BJ)'s values are less sure, since the program warned of the state “the surface before” (gap may close).", "In HSE06-D3(BJ) the atoms' moments differ much from r²SCAN+rVV10's in the state “the surface before”."], "states": {"about": "All of these are r²SCAN+rVV10's, unless a key names another method. An atom's number is its place in the cell, and a bonded neighbour is any atom within about 1.3 times the sum of the covalent radii, which at a saddle can be a mere contact. Bader's charges are left out where their basins were doubtful, and on a slab with covalent bonds between like atoms, where their signs can mislead. Löwdin's are on another scale, and are too positive by the electrons that their orbitals miss, as their mean shows. Atoms' moments are Hirshfeld's. A slab's gap and edges are those of the whole thin slab at its k-points, surface states and underside included, so they aren't the material's own. Those points omit Γ, so they can overstate even the slab's gap, and serve only to compare states. Where a molecule has no bound empty level, its LUMO is a state of its box. The dipole is the whole cell's, and is positive where its positive end is on top.", "each": [{"state": "the surface before", "formula": "Ga₂₇As₃₅C₂H₁₇", "forms_relaxed_by_dft": 2, "bonded_neighbours_Å": {"Ga4": "C75 1.98, As10 2.50, As11 2.50, As6 2.55", "C75": "H81 1.09, H80 1.09, C76 1.52, Ga4 1.98"}, "loewdin_charges_e": {"Ga4": 0.29, "C75": -0.52, "mean of all atoms": 0.03}, "gap_eV": {"r²SCAN+rVV10": 0.0, "HSE06-D3(BJ)": 0.05}, "dipole_e_Å": -0.38, "positions_Å": "Ga4 6.36 6.36 16.79; As6 8.16 8.16 16.75; As10 7.08 4.37 15.45; As11 4.38 7.08 15.45; C75 5.83 5.83 18.62; C76 4.76 4.75 18.61; H80 6.73 5.49 19.14; H81 5.48 6.73 19.14"}, {"state": "the surface after", "formula": "Ga₂₇As₃₅H₁₂", "forms_relaxed_by_dft": 2, "bonded_neighbours_Å": {"Ga4": "As10 2.40, As11 2.40, As6 2.47"}, "loewdin_charges_e": {"Ga4": 0.25, "mean of all atoms": 0.03}, "gap_eV": {"r²SCAN+rVV10": 1.15, "HSE06-D3(BJ)": 1.59}, "band_edges_from_the_vacuum_eV": {"r²SCAN+rVV10": {"highest_filled": -4.95, "lowest_empty": -3.79}, "HSE06-D3(BJ)": {"highest_filled": -5.14, "lowest_empty": -3.54}}, "dipole_e_Å": -0.17, "positions_Å": "Ga4 6.51 6.51 16.16; As6 8.20 8.20 16.77; As10 7.14 4.30 15.46; As11 4.30 7.14 15.46"}, {"state": "C₂H₅ in the gas", "formula": "C₂H₅", "bonded_neighbours_Å": {"C1": "H6 1.08, H7 1.08, C2 1.48"}, "loewdin_charges_e": {"C1": -0.3, "mean of all atoms": 0.04}, "moments_muB": {"molecule": 1.0, "C1": 0.74}, "homo_lumo_gap_eV": {"r²SCAN+rVV10": 3.42, "HSE06-D3(BJ)": 4.01}}]}, "run_times": ["relaxations with the learned potential PET-MAD and D3(BJ), 2 runs (74 to 81 atoms): 22 to 33 s each on 8 vCPUs (AMD EPYC, Intel Xeon).", "r²SCAN+rVV10 relaxation in our DFT code, with the learned potential PET-MAD choosing the steps, 4 runs (74 to 81 atoms): 62 to 531 s each on 16 vCPUs (AMD EPYC, AMD EPYC 9755, Intel Xeon 6975P-C).", "r²SCAN+rVV10 single point in our DFT code, with a search for lower electronic states, 4 runs (74 to 81 atoms): 205 to 642 s each on 16 vCPUs (Intel Xeon).", "rev-vdW-DF2 single point in our DFT code, with a search for lower electronic states, 2 runs (74 to 81 atoms): 117 to 252 s each on 16 vCPUs (AMD EPYC, Intel Xeon).", "RPBE single point in our DFT code, with a search for lower electronic states, 2 runs (74 to 81 atoms): 122 to 323 s each on 16 vCPUs (AMD EPYC, Intel Xeon).", "HSE06-D3(BJ) single point in our DFT code, with a search for lower electronic states (81 atoms): 36 s on one H100.", "HSE06-D3(BJ) single point in our DFT code, with a search for lower electronic states (74 atoms): 1,035 s on 16 vCPUs (Intel Xeon).", "r²SCAN+rVV10 relaxation of a molecule in our DFT code, with the learned potential PET-MAD choosing the steps (7 atoms): 41 s on 8 vCPUs (AMD EPYC).", "r²SCAN+rVV10 single point of a molecule in our DFT code, with a search for lower electronic states (7 atoms): 25 s on 8 vCPUs (AMD EPYC).", "rev-vdW-DF2 single point of a molecule in our DFT code, with a search for lower electronic states (7 atoms): 16 s on 8 vCPUs (AMD EPYC).", "RPBE single point of a molecule in our DFT code, with a search for lower electronic states (7 atoms): 10 s on 8 vCPUs (AMD EPYC).", "HSE06-D3(BJ) single point of a molecule in our DFT code, with a search for lower electronic states (7 atoms): 13 s on 8 vCPUs (AMD EPYC).", "ωB97M-V single point of a molecule in our DFT code, with a search for lower electronic states (7 atoms): 29 s on 8 vCPUs (AMD EPYC)."]}